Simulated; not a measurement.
{"formula": "Ni3Pt", "space_group": "Pmm2", "property": "orbital make-up of the electronic states", "method": {"name": "r²SCAN, with Löwdin's projections of the states", "program": "our DFT code", "known_error": "In our tests on 61 crystals, our DFT code and VASP agreed within 0.05 eV on a centre and 1 point on a share nine times in ten, but another choice of orbitals often changes a share by 10 to 60% of itself, and typically moves a centre by 0.1 eV, or by 0.3 for an early metal's d and 0.7 for a metal's p."}, "notes": ["Our DFT code projects the states on free atoms' orbitals, made orthogonal by Löwdin's method, and our own script averages over energy, so counts and shares are approximate.", "A shell's centre is the mean energy of the middle 80% of its filled states, over all its element's atoms, and its marks are the means around their 10% and 90% points. Its count includes its share of the bonds, so a formally empty shell has one too.", "Energies are from the Fermi level, and states are counted down to −12 eV. A shell may have gaps between its marks, so its centre is a mean and needn't be a level. Weight in a distant band can pull a mark far out, and the centre too.", "Densities of states are of both spins, and are converged to about 5%, except beside narrow peaks and in dips. Those at the Fermi level are averaged over about 0.1 eV, so beside a steep edge they take in its tail.", "The rest of the states lies in shells that aren't named, such as most elements' outer s, or in no orbital, as between the atoms. Most metals' empty p shells aren't projected on, so their neighbours' counts and shares take in part of that weight.", "These states are calculated without spin–orbit coupling, which would split Pt 5d.", "The remaining notes are on the crystal's structure and ground state.", "r²SCAN can give a metal moments that are too large, or that the real one lacks, and can choose the wrong order."], "values": {"filled_shells": {"Ni 3d": {"electrons_per_atom": 8.8, "centre_eV": -2.13, "lower_mark_eV": -4.3, "upper_mark_eV": -0.6}, "Pt 5d": {"electrons_per_atom": 9.0, "centre_eV": -4.19, "lower_mark_eV": -6.2, "upper_mark_eV": -1.1}}, "states_at_the_fermi_level_per_eV_per_atom": 1.19, "mean_states_per_eV_per_atom_in_ranges_from_the_fermi_level": {"−1.5 to 0 eV": 1.78, "−0.3 to 0 eV": 1.33, "0 to 0.3 eV": 1.33, "0 to 1.5 eV": 0.67}, "shares_at_the_fermi_level_percent": {"Ni 3d": 81, "Pt 5d": 11, "the rest": 8}, "states_at_the_fermi_level_per_eV_per_atom_of_its_element": {"Ni 3d": 1.29, "Pt 5d": 0.54}}, "structure": {"cell": {"a": 2.632, "b": 4.171, "c": 4.373}, "sites": [["Ni", "1a", 0, 0, 0], ["Ni", "1b", 0, 0.5, 0.3382], ["Ni", "1c", 0.5, 0, 0.49], ["Pt", "1d", 0.5, 0.5, 0.8375]], "relaxed_in": "r²SCAN", "starting_structure": "a calculated one from the Alexandria database"}, "ground_state": {"method": "r²SCAN", "program": "our DFT code", "energy_above_hull_meV_per_atom": 81, "magnetic_order": "ferromagnetic"}, "notes_on_the_results": {"notes": ["Within 1.5 eV of the Fermi level the density of states, per eV and atom and averaged over about 0.1 eV, is highest (2.57) at −1.30 eV. Within 1.5 eV of the Fermi level it is lowest (0.28) at the upper end of that range.", "The remaining notes are on the crystal's structure and ground state.", "The crystal lies 81 meV per atom above another structure of this formula, one from the Materials Project in space group Pm-3m."]}, "run_times": {"this_property": ["Our DFT code, r²SCAN single point with density of states (4 atoms, 936 k-points, 6,000-point k-mesh for the density of states, spin-polarised): 55 s on 16 vCPUs (AMD EPYC)."]}}